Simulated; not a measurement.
{"material": "amorphous Zr₅₅Hf₄₅ oxide", "family": "amorphous high-κ oxides", "design": {"base": "Hf", "second": "Zr", "second_percent": 55, "third": null, "third_percent": 0, "fourth": null, "fourth_percent": 0, "nitrogen": 0}, "nominal_atomic_percent": {"Hf": 15.0, "O": 66.67, "Zr": 18.33}, "method": "One cell of this glass, which learned potentials quenched from the melt and DFT then relaxed. One cell's values scatter about the glass's. Springs kept the hot anions from pairing. So fast a quench leaves more disorder than a real glass has, and the composition may really crystallise or unmix. VASP then calculated the cells in r²SCAN+rVV10 at one k-point, without spin. A cell counts as relaxed if no force is over 0.15 eV/Å. A learned potential proposes how the ions follow a strain or a field, and directions in which it slides are pinned. That can leave one cell's modulus a fifth too high. The moduli are Voigt's averages, an upper bound. Neighbours are counted within 1.32 times the cation's usual distance to its three nearest anions, and their means are over the cations. The mean bond length averages each kind of bond's median. The formation energy is from the elements' crystals and molecules, whose runs had their own cutoff and k-meshes, with no correction. The electrons' responses are plain r²SCAN's. The spectrum is of independent electrons on a finer mesh, with the empty bands raised by HSE06's shift. Tauc's line is fitted where α is 30,000 to 200,000 per cm, and no gap is given where it ends well below the cells' lowest transitions. The index is at 633 nm, from ε∞ in a finite field, with that spectrum's dispersion.", "check_against_measurements": {"summary": "Against measurements on dense films and bulk glasses of oxides and oxynitrides, this method's mean error, and its root-mean-square error in a change, were: density 1% low and 5% (45 cases); Young's modulus 18% low and 21% (29 cases); index 1% high and 3% (34 cases); dielectric constant κ 3% low and 37% (76 cases); Tauc gap 13% low and 23% (31 cases, and 1 with no value). Over amorphous materials of all sorts, they were 1% high and 2% for 50 bond lengths, and 1% high and 13% for 53 coordination numbers. No formation energy or thermal conductivity was compared.", "properties": {"density": {"bar": "met", "least_change_taken_as_resolved": "12%"}, "Young's modulus": {"bar": "missed, with an error in a change of 21% (23% among films), against a bar of 11% and 64% for predicting no change", "least_change_taken_as_resolved": "26%"}, "refractive index": {"bar": "missed, with an error in a change of 4.1% among films, against a bar of 3.5% and 19% for predicting no change", "least_change_taken_as_resolved": "7%"}, "dielectric constant κ": {"bar": "missed, with an error in a change of 37% (45% among films), against a bar of 15% and 90% for predicting no change", "least_change_taken_as_resolved": "57%"}, "Tauc gap": {"bar": "missed, with an error in a change of 23%, against a bar of 9% and 39% for predicting no change", "least_change_taken_as_resolved": "26%"}, "mean bond length": {"bar": "missed, with an error in a change of 2.7% among films, against a bar of 2% and 22% for predicting no change", "least_change_taken_as_resolved": "4%"}, "mean coordination number": {"bar": "missed, with an error in a change of 13% (15% among films), against a bar of 10% and 69% for predicting no change", "least_change_taken_as_resolved": "17%"}}}, "known_limit": "In the comparison with measurements, five of nine films with much La or Zr had a calculated κ of 1.6 to 1.8 times the measured one, though two of LaLuO₃ had a third too little. So a rise in κ that comes from adding either may not be real.", "atoms_in_the_cell": {"Hf": 15, "O": 66, "Zr": 18}, "density_g_per_cm3": 6.935, "youngs_modulus_gpa": 127.687, "mean_coordination": 6.333, "mean_bond_length_angstrom": 2.121, "formation_energy_ev_per_atom": -3.647, "bulk_modulus_gpa": 109.528, "shear_modulus_gpa": 48.896, "failures": [], "structure_from_the_learned_potential": {"cubic_cell_side_angstrom": 10.875, "positions_angstrom": {"Hf": [[6.866, 0.289, 10.329], [5.321, 2.852, 0.982], [5.252, 5.034, 6.44], [6.505, 8.074, 6.017], [10.263, 4.672, 7.611], [2.234, 4.671, 6.148], [3.805, 2.285, 3.999], [8.43, 5.168, 1.343], [5.626, 8.298, 10.632], [6.054, 5.33, 3.145], [7.247, 5.414, 8.852], [0.365, 4.235, 3.335], [4.304, 10.443, 1.974], [1.505, 1.074, 2.423], [9.924, 7.865, 9.397]], "O": [[7.429, 1.942, 3.726], [6.442, 4.481, 1.259], [1.118, 5.861, 7.419], [2.526, 2.277, 9.163], [4.183, 9.988, 10.564], [5.058, 3.451, 3.022], [2.298, 10.228, 1.474], [8.753, 0.862, 0.318], [5.33, 1.128, 9.04], [6.877, 2.473, 10.488], [6.186, 6.266, 4.946], [1.372, 10.471, 9.346], [6.355, 6.568, 10.151], [10.077, 2.569, 3.699], [0.171, 0.07, 6.765], [0.876, 1.768, 0.554], [7.894, 4.502, 3.462], [1.752, 7.163, 2.198], [4.944, 0.438, 3.933], [9.377, 8.374, 2.942], [8.405, 4.682, 10.288], [2.078, 8.6, 5.616], [9.874, 4.527, 5.642], [9.264, 9.766, 9.469], [8.011, 10.605, 3.066], [3.191, 8.625, 8.468], [3.663, 6.179, 5.546], [0.981, 3.201, 6.844], [6.199, 9.462, 9.012], [7.798, 9.612, 6.335], [5.325, 8.724, 1.709], [1.038, 7.836, 9.126], [10.371, 1.284, 9.027], [3.619, 8.982, 3.562], [3.564, 7.311, 10.696], [8.202, 1.354, 6.136], [3.576, 5.095, 7.745], [1.86, 5.492, 10.203], [8.483, 3.579, 7.981], [3.83, 3.46, 5.654], [9.128, 6.293, 8.293], [10.571, 0.226, 2.121], [7.217, 6.708, 2.192], [1.44, 4.413, 1.603], [1.424, 5.524, 4.472], [7.325, 9.33, 0.435], [2.384, 0.551, 4.218], [0.227, 8.93, 0.323], [5.82, 0.77, 1.177], [3.513, 1.613, 1.941], [9.208, 3.215, 1.218], [2.758, 0.033, 7.078], [1.903, 2.879, 3.608], [10.193, 8.69, 7.447], [10.103, 5.646, 2.48], [6.307, 6.564, 7.401], [4.117, 6.112, 2.787], [3.764, 3.964, 0.333], [6.461, 8.995, 4.228], [5.883, 4.054, 8.221], [6.546, 3.553, 5.857], [9.409, 6.89, 0.287], [4.88, 9.063, 6.46], [7.9, 1.006, 8.664], [10.834, 3.764, 9.404], [5.527, 0.727, 6.505]], "Zr": [[10.592, 0.03, 10.768], [7.435, 8.742, 2.431], [2.79, 7.197, 4.06], [10.612, 7.522, 1.815], [1.674, 3.41, 10.519], [9.176, 10.618, 7.502], [2.969, 5.728, 1.144], [8.928, 2.727, 9.99], [6.57, 2.177, 7.599], [4.579, 10.383, 8.178], [6.959, 0.214, 4.793], [8.385, 3.307, 4.996], [1.264, 9.227, 7.375], [3.541, 10.123, 5.195], [2.666, 6.519, 8.753], [1.253, 1.499, 7.904], [8.917, 1.476, 2.383], [2.322, 9.111, 10.526]]}}, "structure_relaxed_by_dft": {"cubic_cell_side_angstrom": 10.878, "positions_angstrom": {"Hf": [[6.875, 0.276, 10.33], [5.329, 2.857, 0.958], [5.252, 5.035, 6.45], [6.497, 8.07, 6.012], [10.282, 4.662, 7.598], [2.247, 4.676, 6.153], [3.799, 2.294, 3.978], [8.434, 5.174, 1.338], [5.617, 8.294, 10.647], [6.054, 5.314, 3.143], [7.273, 5.42, 8.848], [0.35, 4.239, 3.368], [4.295, 10.452, 1.954], [1.48, 1.065, 2.43], [9.923, 7.87, 9.408]], "O": [[7.424, 1.935, 3.736], [6.453, 4.482, 1.247], [1.118, 5.862, 7.414], [2.523, 2.264, 9.176], [4.174, 9.983, 10.606], [5.08, 3.434, 3.003], [2.274, 10.239, 1.476], [8.749, 0.861, 0.312], [5.333, 1.125, 9.054], [6.883, 2.484, 10.457], [6.17, 6.261, 4.942], [1.368, 10.466, 9.346], [6.408, 6.588, 10.158], [10.073, 2.552, 3.686], [0.175, 0.066, 6.762], [0.87, 1.769, 0.559], [7.901, 4.499, 3.469], [1.764, 7.184, 2.195], [4.945, 0.445, 3.93], [9.375, 8.367, 2.964], [8.421, 4.684, 10.286], [2.082, 8.605, 5.612], [9.929, 4.497, 5.606], [9.243, 9.766, 9.483], [8.005, 10.6, 3.071], [3.189, 8.64, 8.474], [3.666, 6.206, 5.58], [1.003, 3.203, 6.852], [6.174, 9.464, 9.037], [7.782, 9.613, 6.353], [5.332, 8.734, 1.726], [1.036, 7.828, 9.13], [10.37, 1.283, 9.016], [3.607, 9.001, 3.546], [3.583, 7.314, 10.693], [8.206, 1.352, 6.145], [3.573, 5.081, 7.749], [1.879, 5.495, 10.204], [8.492, 3.59, 7.968], [3.849, 3.488, 5.619], [9.158, 6.284, 8.301], [10.558, 0.212, 2.097], [7.207, 6.699, 2.194], [1.424, 4.429, 1.606], [1.448, 5.528, 4.472], [7.317, 9.331, 0.443], [2.386, 0.569, 4.218], [0.217, 8.924, 0.314], [5.831, 0.788, 1.171], [3.503, 1.605, 1.938], [9.198, 3.211, 1.216], [2.754, 0.036, 7.075], [1.894, 2.888, 3.589], [10.187, 8.698, 7.46], [10.109, 5.648, 2.485], [6.334, 6.566, 7.4], [4.114, 6.097, 2.799], [3.755, 3.961, 0.348], [6.454, 9.0, 4.235], [5.886, 4.068, 8.233], [6.555, 3.564, 5.871], [9.415, 6.896, 0.297], [4.881, 9.08, 6.46], [7.902, 1.001, 8.67], [10.85, 3.771, 9.395], [5.527, 0.738, 6.511]], "Zr": [[10.593, 0.028, 10.764], [7.432, 8.738, 2.436], [2.798, 7.2, 4.071], [10.617, 7.527, 1.832], [1.679, 3.412, 10.536], [9.177, 10.624, 7.502], [2.956, 5.734, 1.152], [8.937, 2.73, 9.994], [6.574, 2.19, 7.627], [4.575, 10.397, 8.166], [6.951, 0.206, 4.805], [8.387, 3.293, 5.001], [1.262, 9.223, 7.372], [3.542, 10.134, 5.181], [2.665, 6.529, 8.744], [1.26, 1.487, 7.902], [8.903, 1.466, 2.376], [2.314, 9.106, 10.537]]}}, "run_times": ["melt and quench on the learned potential PET-MAD-S 1.6 (with VASP's single points, to correct its pressure), 4 runs (99 atoms): 7,047 to 10,570 s each on 4 vCPUs (AMD EPYC).", "r²SCAN+rVV10 relaxation in VASP, 6 runs (99 to 102 atoms): 249 to 1,304 s each on 16 vCPUs (AMD EPYC, Intel Xeon).", "r²SCAN response to a field in VASP, 4 runs (99 to 102 atoms): 1,124 to 2,703 s each on 16 vCPUs (AMD EPYC, Intel Xeon).", "r²SCAN+rVV10 force constants in VASP, 4 runs (99 to 102 atoms): 477 to 981 s each on 16 vCPUs (AMD EPYC, Intel Xeon).", "r²SCAN+rVV10 elastic constants in VASP, 5 runs (99 to 102 atoms): 745 to 1,423 s each on 16 vCPUs (AMD EPYC, Intel Xeon).", "HSE06 levels in VASP, 4 runs (99 to 102 atoms): 217 to 410 s each on 16 vCPUs (AMD EPYC).", "r²SCAN optical spectrum in VASP, 4 runs (99 to 102 atoms): 616 to 945 s each on 16 vCPUs (AMD EPYC).", "melt and quench on the learned potential PET-MAD-S 1.6, 2 runs (102 atoms): 5,128 to 8,525 s each on 4 vCPUs (AMD EPYC, Intel Xeon).", "r²SCAN+rVV10 elastic constants in VASP, with no result: 856 s on 16 vCPUs (AMD EPYC)."]}